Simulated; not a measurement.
{"formula": "TiPd3Sn", "space_group": "Cmcm", "property": "relaxed structure and formation energy", "method": {"name": "r²SCAN", "program": "dft", "known_error": "On alloys and other crystals with few anions or none in our tests, it missed measured formation enthalpies by 0.05 eV per atom and volumes by 1.5% on average. Its competing phases and elements may have used any of our builds. Put on one zero, their energies agreed within 0.13 meV per atom in nine of ten, but about one magnetic run in fifty ended in another state."}, "notes": ["A learned potential took the relaxation's first steps, and DFT finished it. No distortion of lower symmetry was looked for, except any that an order of spins or orbitals brings, so the crystal may be unstable against one.", "The values with spin–orbit coupling rest on a further run, with no atom moved. All the others leave it out.", "The hull is built from a list of measured and predicted phases of these elements, in the same method. Most of those were relaxed by a learned potential and then loosely by DFT, which in a few left the potential's cell as it was.", "In our tests the cohesive energies of 22 transition metals missed by 0.4 eV per atom on average, and a compound carries its elements' errors in proportion.", "The states at the Fermi level are averaged over about 0.1 eV.", "A label such as Pd1 counts that element's sites, in the structure's order.", "The formation energy is relative to ω-Ti (lower in r²SCAN than its usual form), fcc Pd (ferromagnetic in r²SCAN, unlike the real metal; the moments lower that metal by about 10 meV per Pd atom) and grey Sn.", "Our list of phases has no other structure of this formula, so none was compared.", "r²SCAN puts grey tin, the reference for Sn, about 0.1 eV per atom too far below white tin, the metal (against the real difference in Mehl et al., arXiv:2010.07168). So a metal's formation energy can be about 0.1 eV too high for each Sn atom, as our fit to measured intermetallics also finds, with a wide scatter. That changes its energy above the hull only where elemental Sn is a competing phase."], "structure": {"cell": {"a": 4.696, "b": 14.549, "c": 4.706}, "sites": [["Ti", "4c", 0, 0.1401, 0.25], ["Pd", "4c", 0, 0.5556, 0.25], ["Pd", "4c", 0, 0.7503, 0.25], ["Pd", "4c", 0, 0.9483, 0.25], ["Sn", "4c", 0, 0.3549, 0.25]], "relaxed_in": "r²SCAN", "before_relaxation": {"source": "a calculated one from the Alexandria database", "space_group": "Cmcm", "cell": {"a": 4.739, "b": 14.645, "c": 4.746}, "sites": [["Ti", "4c", 0, 0.14, 0.25], ["Pd", "4c", 0, 0.5559, 0.25], ["Pd", "4c", 0, 0.7505, 0.25], ["Pd", "4c", 0, 0.9486, 0.25], ["Sn", "4c", 0, 0.3546, 0.25]]}}, "values": {"formation_energy_eV_per_atom": -0.63, "energy_above_hull_meV_per_atom": 0, "cohesive_energy_eV_per_atom": 4.68, "band_gap_eV": 0.0, "states_at_fermi_level_per_eV_per_atom": 0.4, "unenhanced_sommerfeld_coefficient_mJ_per_K2_per_mol_of_atoms": 0.93, "density_g_per_cm3": 10.04, "volume_Å3_per_atom": 16.08, "magnetic_order": "none", "formation_energy_with_spin_orbit_eV_per_atom": -0.626, "band_gap_with_spin_orbit_eV": 0.0, "states_at_fermi_level_with_spin_orbit_per_eV_per_atom": 0.4, "dimensions_of_bonding": 3, "is_polar": false, "nearest_neighbours_Å": {"Ti–Pd": 2.65, "Pd–Sn": 2.69}, "neighbours": {"Ti": "9 Pd at 2.65 to 2.84 Å and 1 Sn at 3.12 Å", "Pd1": "2 Ti at 2.65 Å, 3 Sn (2 at 2.69 and 1 at 2.92 Å) and 5 Pd (2 at 2.82, 1 at 2.83 and 2 at 2.86 Å)", "Pd2": "4 Sn (2 at 2.80 and 2 at 2.81 Å), 6 Pd (1 at 2.83, 1 at 2.88 and 4 at 3.32 Å) and 4 Ti at 2.84 Å", "Pd3": "3 Ti (2 at 2.68 and 1 at 2.79 Å), 2 Sn at 2.71 Å and 5 Pd (2 at 2.79, 2 at 2.82 and 1 at 2.88 Å)", "Sn": "9 Pd at 2.69 to 2.92 Å and 1 Ti at 3.12 Å"}, "lowest_mixture_of_other_formulas": [{"formula": "TiPd3", "space_group": "P6_3/mmc", "share_of_atoms": 0.436, "formation_energy_eV_per_atom": -0.658, "structure_is_from": "the Materials Project"}, {"formula": "Pd5Sn3", "space_group": "C2/c", "share_of_atoms": 0.291, "formation_energy_eV_per_atom": -0.523, "structure_is_by_analogy": true}, {"formula": "TiPdSn", "space_group": "F-43m", "share_of_atoms": 0.273, "formation_energy_eV_per_atom": -0.635, "structure_is_from": "the Materials Project"}], "energy_above_that_mixture_meV_per_atom": -18}, "notes_on_the_results": {"notes": ["The relaxed crystal is itself among the listed phases, one from Alexandria.", "No lower state came from starting with parallel or opposed spins."]}, "run_times": {"relaxation_and_ground_state": ["The learned potential PET-MAD, first guess at the structure, which DFT may not use (10 atoms): 12 s on 4 vCPUs (AMD EPYC).", "r²SCAN single point, 9 runs (10 atoms): from 10 s (75 k-points, spin-polarised) to 31 s (216 k-points, spin-polarised, light settings) on 4 vCPUs (AMD EPYC), summing to 2.7 min.", "r²SCAN single point, 4 runs (20 atoms, spin-polarised, light settings): from 16 s (120 k-points) to 29 s (144 k-points) on 16 vCPUs (AMD EPYC), summing to 84 s.", "r²SCAN relaxation (10 atoms, 240 k-points, 5 steps): 10 s on 16 vCPUs (AMD EPYC).", "r²SCAN single point with band energies (10 atoms, 270 k-points, bands at 245 k-points): 13 s on 16 vCPUs (AMD EPYC).", "r²SCAN single point with density of states (10 atoms, 120 k-points, 960-point k-mesh for the density of states): 11 s on 16 vCPUs (AMD EPYC).", "r²SCAN+SOC single point with density of states (10 atoms, 120 k-points, 960-point k-mesh for the density of states): 31 s on 16 vCPUs (AMD EPYC).", "Together these used 51 vCPU-minutes."]}}